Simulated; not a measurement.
{"formula": "I", "space_group": "Cmce", "property": "the band gap as a Kohn–Sham gap plus an explicit derivative discontinuity", "method": {"name": "the GLLB-SC potential, starting from the crystal as relaxed in r²SCAN+rVV10", "program": "GPAW 26.7.0", "run_in": "GLLB-SC", "in_general": "Kuisma and colleagues' potential (2010) models exact exchange, and jumps when an electron is added. It runs self-consistently on the ground state's structure, in any antiferromagnetic order, without spin–orbit coupling. Against measured gaps (Tran and Blaha's list, 2017), at measured cells, ours err by 0.35 eV without bias for 29 common s–p semiconductors. They average 0.8 eV too high for 19 wide-gap insulators, and 0.9 too low for four copper(I) compounds. GPAW gives the levels and the discontinuity, and our own scripts find the band edges. Any check in JDFTx uses pseudopotentials from an atomic solver of our own, since it can't read GPAW's files."}, "structure": {"cell": {"a": 7.337, "b": 4.545, "c": 9.757}, "sites": [["I", "8f", 0, 0.1622, 0.1207]], "relaxed_in": "r²SCAN+rVV10", "starting_structure": "a measured one from the Crystallography Open Database"}, "values": {"band_gap_in_GLLB-SC_in_eV": 1.67, "excess_of_the_least_direct_gap_over_the_band_gap_in_GLLB-SC_in_eV": 0.26}, "notes_on_the_results": {"notes": ["Band gap in GLLB-SC, by GPAW, on the structure that r²SCAN+rVV10 gave: 1.67 eV, indirect, from the zone-boundary point k = (0.5, 0.5, 0.5) to a point near k = (1, 0.11, 0). The least direct gap is 1.93 eV, at a point near k = (0, 0.06, 0). Here k is in the reciprocal axes of the conventional cell.", "The Kohn–Sham levels lie 1.16 eV apart, and the derivative discontinuity raises the empty ones by 0.51 eV.", "Band gap in r²SCAN+rVV10 itself, by our DFT code in the ground state: 1.14 eV, indirect, from Γ to a point near k = (1, 0.11, 0)."]}, "run_times": {"this_calculation": ["GPAW, GLLB-SC ground state and band-edge search (4 atoms, 60 k-points): 50 s on 16 vCPUs (Intel Xeon)."]}}